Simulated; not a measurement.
{"formula": "CaRuB4", "space_group": "Cmmm", "property": "Mössbauer parameters", "of": {"nucleus": "99Ru"}, "method": {"name": "r²SCAN", "program": "dft", "known_error": "In our tests its isomer shifts missed 11 measured ones by 0.06 mm/s on average, of a range of 1.9."}, "notes": ["The parameters are for atoms at rest. Velocities are for the γ ray of 89.4 keV. The coupling is eQVzz, for the excited level's tabulated quadrupole moment Q of +231 mb (Stone, IAEA, INDC(NDS)-0833, 2021).", "The isomer shift is against Ru metal, from the density at the nucleus by a straight line that is fitted to the measured shifts of 11 sites. Four of those are complex ions, which we calculated in salts of our own choice. We haven't compared this nucleus's calculated couplings with measured ones."], "structure": {"cell": {"a": 7.35, "b": 9.386, "c": 3.519}, "sites": [["Ca", "4i", 0, 0.1988, 0], ["Ru", "4g", 0.326, 0, 0], ["B", "4h", 0.1275, 0, 0.5], ["B", "4j", 0, 0.4089, 0.5], ["B", "8q", 0.222, 0.3426, 0.5]], "relaxed_in": "r²SCAN", "starting_structure": "a calculated one, made by putting other elements into a structure from the Materials Project or the Crystallography Open Database and relaxing it with the learned potential PET-OMat"}, "values": {"sites": {"Ru": {"isomer_shift_mm_per_s": -0.17, "quadrupole_coupling_mm_per_s": 0.24, "Vzz_1e21_V_per_m2": 3.09, "asymmetry": 0.62, "Vzz_axis": "along c"}}}, "ground_state": {"method": "r²SCAN", "program": "dft", "energy_above_hull_meV_per_atom": 31, "magnetic_order": "none"}, "notes_on_the_results": {"notes": ["By Löwdin's projections, Ru's d orbitals hold 7.00 electrons, and dxy + dx²−y² − (dxz + dyz)/2 − dz² is +0.22, with z along the axis of Vzz. These counts move charge from anions to cations, so they compare only between sites with like neighbours, and to about 0.03 electron. A positive imbalance makes Vzz more positive, but uneven p orbitals, which aren't counted, often outweigh it."]}, "run_times": {"this_property": ["r²SCAN single point with electric field gradients (12 atoms, 1,458 k-points): 8 s on 16 vCPUs (AMD EPYC).", "r²SCAN single point with electric field gradients (12 atoms, 686 k-points): 14 s on 4 vCPUs (AMD EPYC).", "r²SCAN single point (12 atoms, 686 k-points): 21 s on 4 vCPUs (AMD EPYC).", "Together these used 4.5 vCPU-minutes."]}}